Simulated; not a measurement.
{"subject": "Diffusion of one N adatom on bare α-quartz SiO₂(0001), closed by siloxane bridges", "series": ["Adatoms on bare α-quartz SiO₂(0001), closed by siloxane bridges, in which the adatom changes", "N adatoms on bare faces of compounds and semiconductors, in which the substrate changes"], "substrate": "The cell has H₁₄O₇₇Si₃₅ and one adatom, in 12.88 × 12.88 Å at 120°, and is 23.4 Å high. The slab was cut from the bulk crystal, with five planes of Si. Its lowest layers are held at the bulk's places, and their cut bonds are capped with OH. Its top was annealed with the learned potential PET-MAD-S 1.6, and r²SCAN+rVV10 then chose among several forms. Its lattice constants are r²SCAN+rVV10's. Its highest filled level lies at its back. The clean slab was relaxed in each semilocal method, also from one random shake, which found nothing lower by over 0.02 eV.", "method": {"r²SCAN+rVV10": "Plane-wave PAW in the DFT code, with a cutoff of 570 eV (the middle of a smooth one), 2 × 2 k-points centred on Γ, Gaussian smearing of 0.01 eV extrapolated to zero, and a dipole correction. Spin is collinear, with a free moment. Each site and saddle is converged to 0.03 eV/Å on DFT's own forces, and each saddle's DFT curvature along its path is negative or nearly zero, unless a doubt says otherwise. Forces had an SCF tolerance of 1e-6 eV an atom, which is looser than the default. Each energy had the default, and the program's search for lower electronic states.", "rev-vdW-DF2": "Converged in the same way in the same cell, with a cutoff of 510 eV. Its points began at r²SCAN+rVV10's, and it had no search of its own for other sites or paths.", "PBEsol": "Converged in the same way in the same cell, with a cutoff of 510 eV. Its points began at r²SCAN+rVV10's, and it had no search of its own for other sites or paths.", "HSE06+D3(BJ)": "Single points on r²SCAN+rVV10's structures, at 510 eV, with the search for lower electronic states. D3 has its published weights, under which its coefficients can jump along a path, so the barriers are HSE06's without it. Only each route's highest saddle was repeated.", "search": "The learned potential PET-MAD-S v1.6.0 and then PET-OMat-S v1.0.0, corrected to this case's 209 r²SCAN+rVV10 points, proposed the structures. From 18 unlike places it found 11 sites and traced 14 paths between sites. Exchange with the surface's atoms isn't covered. Every energy here is DFT's, but which sites a saddle joins, and the stability of each point in other directions, rest on that corrected potential. Routes that stop at a minimum beneath the surface weren't sought.", "left_out": "The energies have no zero-point or thermal part, and no spin–orbit coupling. The cell is neutral, and the surface has no defects but those named."}, "known_errors": ["Against 87 measured barriers on flat faces, mostly of metals, r²SCAN+rVV10's median error is 26% (0.08 eV), more often too high than too low, which misses our mark of 20%. Between cases that share an adatom or a substrate and differ by over 0.1 eV, it has the right order in 169 of 186 pairs, with a mean error of 47% of the mean difference. The measurements have errors too, and those of different laboratories sometimes differ severalfold. Only 9 of them aren't on metals (Ge(001), Si(001), TiO2(110), graphene), and there the median error is 31% (0.09 eV), or 26% in PBEsol.", "Against 26 measured adsorption energies of metal atoms, nearly all on metals, r²SCAN+rVV10's median error is 26% (0.53 eV; always guessing the measured median gives 15%), and it binds too strongly in 21. That misses our mark of 10%.", "A harder search from other starts, begun on another potential, was made for 19 random cases of this sort (4 slower ones, on the less symmetric faces above all, had not ended, and may do worse). It changed 1 of 18 barriers by over 0.03 eV (+0.12 eV), and 3 more had a value in only one of the searches. Rearranged structures are only met by chance, and it met one over 0.1 eV below the usual search's lowest in 4 of those cases. In one its lowest site was 0.1 eV (3%) lower.", "Thicker or wider slabs of this sort weren't tried with an adatom."], "meanings": "An adsorption energy is from the clean slab and the free atom, and is negative where the atom binds. A barrier for hopping is the highest saddle on the lowest route that was found from the adatom's lowest site to a copy of it, less that site's energy. A structure counts as rearranged, and not as a site, if an atom of the slab has left its place, or if the adatom lies over 2 Å below where it would touch the slab from above (by covalent radii).", "doubts": ["Some of these results are doubtful; see the notes after them."], "energies_eV": {"barrier for hopping, in the easiest direction": {"r²SCAN+rVV10": 0.013, "rev-vdW-DF2": 0.011, "PBEsol": 0.0, "HSE06": 0.001}, "barrier for hopping, in any other direction": {"r²SCAN+rVV10": 0.018, "rev-vdW-DF2": 0.016, "PBEsol": 0.005}, "adsorption energy": {"r²SCAN+rVV10": -0.074, "rev-vdW-DF2": -0.074, "PBEsol": -0.01, "HSE06+D3(BJ)": -0.079}, "adsorption energy in the rearranged structure": {"r²SCAN+rVV10": -0.168}}, "not_found": ["HSE06 has no barrier for hopping in any other direction, as it puts the saddle's structure 0.001 eV below the site's."], "agreement_between_methods": ["The barrier for hopping spans 0.013 eV among these 4 methods.", "The adsorption energy spans 0.069 eV among these 4 methods, or 116% of their mean size.", "They agree on the sign of each energy that more than one of them gives."], "rates_per_second": {"about": "At 25, 100, 250 and 400 °C, for crossing one copy of that saddle from the site that its barrier counts from, by transition-state theory with no tunnelling or recrossing. The prefactors haven't been checked against measurements, and an error of 0.1 eV in a barrier changes a rate 49-fold at 25 °C and 5.6-fold at 400 °C.", "hopping, in the easiest direction": {"prefactor": "6.2e12, 7.8e12, 1.1e13, 1.4e13 (assumed to be kT/h, so these rates may be tenfold off or more)", "note": "The barrier is under 3 kT from 25 °C in r²SCAN+rVV10, rev-vdW-DF2, PBEsol and HSE06. The motion is then no longer by separate hops, and the rate is only a scale.", "r²SCAN+rVV10": "3.7e12, 5.2e12, 8.2e12, 1.1e13", "rev-vdW-DF2": "4.0e12, 5.5e12, 8.5e12, 1.2e13", "PBEsol": "6.2e12, 7.8e12, 1.1e13, 1.4e13", "HSE06": "6.0e12, 7.5e12, 1.1e13, 1.4e13", "fastest_over_slowest": "1.7, 1.5, 1.3, 1.3"}, "hopping, in any other direction": {"prefactor": "6.2e12, 7.8e12, 1.1e13, 1.4e13 (assumed to be kT/h, so these rates may be tenfold off or more)", "note": "The barrier is under 3 kT from 25 °C in r²SCAN+rVV10, rev-vdW-DF2 and PBEsol. The motion is then no longer by separate hops, and the rate is only a scale.", "r²SCAN+rVV10": "3.1e12, 4.4e12, 7.3e12, 1.0e13", "rev-vdW-DF2": "3.3e12, 4.7e12, 7.6e12, 1.1e13", "PBEsol": "5.1e12, 6.7e12, 9.8e12, 1.3e13", "fastest_over_slowest": "1.7, 1.5, 1.3, 1.3"}}, "routes_in_r²SCAN+rVV10": {"barrier for hopping, in the easiest direction": "On the corrected potential the route has 3 moves, of 2.4, 1.7 and 1.8 Å, and advances by (-4.6, 1.6) Å.", "barrier for hopping, in any other direction": "On the corrected potential the route has 2 moves, of 2.4 and 3.3 Å, and advances by (-0.9, 4.8) Å."}, "sites_and_saddles_in_r²SCAN+rVV10": {"lowest site": {"nearest_neighbours_A": "1 O at 3.14, 1 O at 3.21, 1 O at 3.23, 1 O at 3.72, 1 O at 3.89, 1 Si at 4.04, 1 Si at 4.09, 1 Si at 4.12", "height_over_the_clean_slab's_outermost_atom_A": 2.46, "most_displaced_atom_of_the_slab": "O, by 0.01 Å", "adatom's_Bader_charge_e": 0.0, "adatom's_Hirshfeld_moment_muB": 2.95, "cell's_moment_muB": 3.0, "highest_filled_and_lowest_empty_level_at_the_sampled_k_points_from_the_vacuum_eV": {"r²SCAN+rVV10": [-8.68, -3.14], "HSE06+D3(BJ)": [-9.58, -2.69]}, "atoms_around_the_adatom_A": "N 0.00 0.00 0.00; O -1.54 0.46 -2.70; O 1.63 1.07 -2.54; O 0.57 -2.01 -2.46; O -0.35 2.77 -2.46; O -2.04 -2.11 -2.54; Si -1.62 2.01 -3.11; Si -2.57 -0.70 -3.09; Si 1.11 2.49 -3.09"}, "saddle of the hop in the easiest direction": {"energy_over_the_lowest_site_eV": 0.013, "nearest_neighbours_A": "1 O at 3.04, 1 O at 3.44, 1 Si at 3.54, 1 O at 3.66, 1 O at 3.95, 1 Si at 4.02", "height_over_the_clean_slab's_outermost_atom_A": 2.73, "most_displaced_atom_of_the_slab": "O, by 0.02 Å", "adatom's_Bader_charge_e": 0.0, "adatom's_Hirshfeld_moment_muB": 2.95, "cell's_moment_muB": 3.0, "highest_filled_and_lowest_empty_level_at_the_sampled_k_points_from_the_vacuum_eV": {"r²SCAN+rVV10": [-8.76, -3.27], "HSE06+D3(BJ)": [-9.67, -2.82]}, "adatom's_rough_share_of_the_motion_along_the_path": 1.0, "atoms_around_the_adatom_A": "N 0.00 0.00 0.00; O 0.07 0.63 -2.98; O -0.44 -1.94 -2.81; Si -0.97 -0.53 -3.36; O -2.42 -0.24 -2.73; O 2.18 -1.84 -2.73; Si -0.01 2.19 -3.38"}, "saddle of the hop in another direction": {"energy_over_the_lowest_site_eV": 0.018, "nearest_neighbours_A": "1 O at 3.15, 1 O at 3.20, 1 Si at 3.60, 1 O at 3.89, 1 O at 3.94, 1 Si at 4.02", "height_over_the_clean_slab's_outermost_atom_A": 2.84, "most_displaced_atom_of_the_slab": "O, by 0.01 Å", "adatom's_Bader_charge_e": 0.0, "adatom's_Hirshfeld_moment_muB": 2.96, "cell's_moment_muB": 3.0, "highest_filled_and_lowest_empty_level_at_the_sampled_k_points_from_the_vacuum_eV": {"r²SCAN+rVV10": [-8.76, -3.23], "HSE06+D3(BJ)": [-9.68, -2.79]}, "adatom's_rough_share_of_the_motion_along_the_path": 1.0, "atoms_around_the_adatom_A": "N 0.00 0.00 0.00; O -1.15 -0.26 -2.92; O 1.47 -0.15 -2.84; Si 0.20 -0.91 -3.48; O -0.64 2.32 -3.06; O 0.28 -2.46 -3.06; Si -1.68 1.16 -3.47"}, "rearranged structure": {"energy_over_the_lowest_site_eV": -0.094, "nearest_neighbours_A": "1 O at 1.33, 1 Si at 1.71, 1 Si at 1.73", "height_over_the_clean_slab's_outermost_atom_A": -0.43, "most_displaced_atom_of_the_slab": "O, by 1.50 Å, with its neighbours 1 N at 1.33 Å", "adatom's_Bader_charge_e": -1.18, "adatom's_Hirshfeld_moment_muB": 0.32, "cell's_moment_muB": 1.0, "highest_filled_and_lowest_empty_level_at_the_sampled_k_points_from_the_vacuum_eV": {"r²SCAN+rVV10": [-7.25, -4.91]}, "atoms_around_the_adatom_A": "N 0.00 0.00 0.00; O 1.09 -0.38 -0.66; Si -1.13 -1.26 -0.24; Si -0.13 1.70 -0.29; O -1.27 -1.37 -1.84; O -0.08 1.87 -1.90; O 1.16 2.38 0.39; O -0.57 -2.63 0.38; O -1.49 2.25 0.32; O -2.55 -0.88 0.40; O 3.19 0.71 0.44; O 2.06 -2.56 0.55; Si 2.62 2.05 -0.22; Si 0.80 -3.27 -0.16; Si 1.25 1.63 -2.81; O 1.19 0.14 -3.41; O 2.50 1.95 -1.84; O 0.83 -3.14 -1.79; Si -2.53 -1.61 -2.82; Si -3.84 -1.63 -0.23"}}, "clean_surface": {"band_edges_on_a_Γ_centred_3x3_mesh_from_the_vacuum_eV": {"r²SCAN+rVV10": [-8.75, -2.25], "HSE06+D3(BJ)": [-9.68, -1.99]}, "the_same_at_the_k_points_of_the_adatom's_runs,_which_can_miss_the_edges": {"r²SCAN+rVV10": [-8.75, -2.25], "HSE06+D3(BJ)": [-9.68, -1.99]}}, "free_atom": {"moment_muB": {"r²SCAN+rVV10": 3.0, "rev-vdW-DF2": 3.0, "PBEsol": 3.0, "HSE06+D3(BJ)": 3.0}}, "notes_on_the_results": {"doubts": ["The search in r²SCAN+rVV10 ended with a site or path that DFT hadn't converged and that might change a barrier.", "The search met a structure in which the atom has gone beneath the surface, or displaced or reacted with its atoms, and which is 0.09 eV lower in r²SCAN+rVV10. So any barriers are those of a metastable adatom, and the barrier to that structure, which wasn't calculated, may be lower."]}, "run_times": ["r²SCAN+rVV10 relaxation of a clean slab (126 atoms): 133 s on 16 vCPUs (AMD EPYC).", "search for sites and paths on the learned potential PET-MAD-S v1.6.0 (127 atoms): 1,402 s on 16 vCPUs (Intel Xeon).", "r²SCAN+rVV10 single points that steer the search in the DFT code, 29 runs (127 atoms): 86 to 616 s each on 16 vCPUs (AMD EPYC, AMD EPYC 9755, Intel Xeon, Intel Xeon 6975P-C, Intel Xeon Platinum 8488C).", "search for sites and paths on the learned potential PET-OMat-S v1.0.0, corrected to the DFT points so far, 12 runs (127 atoms): 370 to 4,708 s each on 16 vCPUs (AMD EPYC, Intel Xeon).", "r²SCAN+rVV10 points that settle a minimum, and its search for lower states, in the DFT code, 11 runs (127 atoms): 283 to 2,464 s each on 16 vCPUs (AMD EPYC, AMD EPYC 9755, Intel Xeon).", "r²SCAN+rVV10 points that settle a saddle, and its search for lower states, in the DFT code, 22 runs (127 atoms): 341 to 3,517 s each on 16 vCPUs (AMD EPYC, AMD EPYC 9755, Intel Xeon, Intel Xeon 6975P-C).", "r²SCAN+rVV10 single point of a clean slab, with the search for lower states, in the DFT code (126 atoms): 94 s on 16 vCPUs (AMD EPYC).", "r²SCAN+rVV10 states of a free atom in the DFT code (1 atoms): 46 s on 8 vCPUs (AMD EPYC).", "r²SCAN+rVV10 single point of a clean slab, for its band edges, in the DFT code (126 atoms): 9 s on one H200.", "r²SCAN+rVV10 single points for the adatom's vibrations in the DFT code, 3 runs (127 atoms): 413 to 703 s each on 16 vCPUs (AMD EPYC 9755, Intel Xeon).", "rev-vdW-DF2 relaxation of a clean slab, 2 runs (126 atoms): 51 to 111 s each on 16 vCPUs (AMD EPYC).", "rev-vdW-DF2 single point of a clean slab, with the search for lower states, in the DFT code (126 atoms): 117 s on 16 vCPUs (AMD EPYC).", "rev-vdW-DF2 states of a free atom in the DFT code (1 atoms): 34 s on 8 vCPUs (AMD EPYC).", "rev-vdW-DF2 points that settle a saddle, and its search for lower states, in the DFT code, 5 runs (127 atoms): 246 to 1,013 s each on 16 vCPUs (AMD EPYC, Intel Xeon).", "rev-vdW-DF2 points that settle a minimum, and its search for lower states, in the DFT code, 3 runs (127 atoms): 183 to 665 s each on 16 vCPUs (AMD EPYC, Intel Xeon).", "PBEsol relaxation of a clean slab, 2 runs (126 atoms): 35 to 86 s each on 16 vCPUs (AMD EPYC).", "PBEsol single point of a clean slab, with the search for lower states, in the DFT code (126 atoms): 106 s on 16 vCPUs (AMD EPYC).", "PBEsol states of a free atom in the DFT code (1 atoms): 15 s on 8 vCPUs (AMD EPYC).", "PBEsol points that settle a saddle, and its search for lower states, in the DFT code, 5 runs (127 atoms): 225 to 848 s each on 16 vCPUs (AMD EPYC, Intel Xeon).", "PBEsol points that settle a minimum, and its search for lower states, in the DFT code, 3 runs (127 atoms): 234 to 310 s each on 16 vCPUs (AMD EPYC).", "HSE06+D3(BJ) single point of a clean slab, with the search for lower states, in the DFT code (126 atoms): 33 s on one H200.", "HSE06+D3(BJ) states of a free atom in the DFT code (1 atoms): 25 s on 8 vCPUs (AMD EPYC).", "HSE06+D3(BJ) single point of a clean slab, for its band edges, in the DFT code (126 atoms): 13 s on one H100.", "HSE06+D3(BJ) single points, with the search for lower states, in the DFT code (127 atoms): 115 s on one H100."]}